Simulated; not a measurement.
{"formula": "BaSr2Zn", "space_group": "P4/mmm", "property": "optical response and colour of a metal", "method": {"name": "r²SCAN", "program": "dft", "known_error": "In our tests on 21 metals, its reflectance near 633 nm missed the measured one by 4 percentage points in the median, but by 19 to 28 in copper, TiN and AuAl₂, and in an earlier test by 38 in VN."}, "notes": ["The spectrum is that of independent particles, without local fields or spin–orbit coupling. The free electrons' damping isn't calculated, but taken as 0.1 eV. The transitions between bands are smeared by 0.1 eV, and their lifetimes, which would smooth peaks and dips, are left out."], "caution": "Some of these results are doubtful; see the notes after them.", "structure": {"cell": {"a": 4.032, "c": 10.832}, "sites": [["Ba", "1a", 0, 0, 0], ["Sr", "2h", 0.5, 0.5, 0.3293], ["Zn", "1b", 0, 0, 0.5]], "relaxed_in": "r²SCAN", "starting_structure": "a calculated one from the Alexandria database"}, "values": {"unscreened_plasma_energy_of_free_electrons_eV": null, "reflectance_percent": null, "colour_CIELAB": null}, "ground_state": {"method": "r²SCAN", "program": "dft", "energy_above_hull_meV_per_atom": 36, "magnetic_order": "ferromagnetic", "kind_of_order_is_decided_in_this_method": false}, "notes_on_the_results": {"notes": ["The DFT code's run for the spectrum lost most of the crystal's weak moments, so these figures aren't those of its magnetic state. They aren't given as values.", "The free electrons' plasma energy is 3.02 eV (2.9 across c and 3.2 along c). With the transitions between bands, the lowest plasmon lies at 8.14 eV, where the mean ε₁ rises through zero and ε₂, with the free electrons' part, is 0.50. By axis, the lowest plasmons are: 7.00 eV across c and none under 8 eV (a zero at 3.83 eV is too damped) along c.", "The transitions between bands give a mean ε₂ of 56 at 0.5 eV, 22 at 1 eV, 8.6 at 2 eV, 3.9 at 3 eV and 2.8 at 5 eV. It is already over 1 at 0.3 eV, the lowest energy that is looked at, so no onset is given. A clear window, in which it stays under 1 just above the plasmon, is looked for only where the plasmon lies under 5 eV.", "At 633 nm (1.96 eV) the mean ε is −7.3 + 9.0i, so that −ε₁/ε₂ is 0.80, and a flat surface reflects 62%, as a mean over polarisations.", "It reflects 47% at 450 nm, 65% at 550 nm and 63% at 650 nm, with a dip to 61% at 738 nm. In daylight that is a lightness L* of 83, with a* = −6 (red is positive and green negative) and b* = 13 (yellow is positive and blue negative), for a chroma of 14.", "An opaque piece absorbs 38% of sunlight (AM1.5G), and a free film 10 nm thick, with its ε averaged over directions, would pass 50% of daylight.", "A sphere of it in water, far smaller than the wavelength, has a cross-section for absorption, in μm² for each μm³, of 49 from 400 to 700 nm and 8.3 from 700 to 1350 nm, as means over photon energy. Between 0.5 and 5 eV its most prominent peak is at 3.32 eV, where it is 102 and ε is −2.1 + 2.7i for the polarisation that absorbs most. The sphere's plasmon needs ε₁ near −3.5 and a small ε₂.", "From 800 to 2500 nm the transitions between bands give a mean ε₂ of 27. Within that range their ε₂ is 56 at 0.5 eV, 34 at 0.75 eV, 22 at 1 eV, 19 at 1.25 eV and 13 at 1.5 eV.", "From 3.84 eV to 4.85 eV, ε₁ is negative for one polarisation and positive for another, and that is the widest of several such stretches. But to count as hyperbolic it has to be larger in size than ε₂ in both, and no such range is 0.05 eV wide. Within that stretch it comes nearest at 4.16 eV, where ε is −1.2 + 2.6i across c and 0.46 + 2.8i along c.", "The remaining notes are on the crystal's structure and ground state.", "Another structure of this formula, one from Alexandria in space group I4/mmm, lies 21 meV per atom below the crystal.", "The magnetic order is undecided, since a rougher run with opposed spins, which are slight within the atomic spheres, ended near or below parallel spins and wasn't followed up. DFT often gives a metal weak moments that the real one lacks, so this one's may not be real."]}, "run_times": {"this_property": ["r²SCAN single point with independent-particle optics (4 atoms, 1,152 k-points, 62 empty bands, k·p interpolation between the k-points, spin-polarised): 29 min on 4 vCPUs (Intel Xeon)."]}}